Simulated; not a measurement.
{"material": "amorphous Mg₀.₇P₀.₃O₁.₄₅ on GaN", "family": "amorphous insulators on GaN and silicon carbide", "design": {"channel": "GaN", "host": "Mg", "guest": "P", "share": 0.3, "nitrogen": 0}, "what": "one cell of amorphous Mg₀.₇P₀.₃O₁.₄₅", "formula": "Mg33O68P14", "method": "Quenched from the melt with the learned potential PET-MAD, which also gave the vibrations, and relaxed with its cell in r²SCAN (our DFT code). The gap with vibrations is from one snapshot, so its difference from the gap at rest is noisy. A gap is at Γ. It passes over one filled level for every 20 anions, and up to as many empty ones that are spread over fewer than ten atoms. The optical permittivity is from r²SCAN in VASP.", "check_against_measurements": {"summary": "Barriers for holes were compared with 18 photoemission values from three groups, mostly of simple oxides on GaN. A change of insulator within one group's values was 0.63 eV off, against 1.03 eV for predicting no change, but among the metal oxides alone it was hardly better than predicting no change. Barriers for electrons failed the same check (1.6 eV off, no better than no change), and oxynitrides, the interface's own dipole and the other properties are unchecked.", "properties": {"barrier for holes": {"bar": "missed, with an error in a change of 0.63 eV, where 0.5 was allowed and predicting no change gives 1.03", "least_change_taken_as_resolved": "0.65 eV"}}, "failed": {"barrier for electrons": "an error in a change of 1.63 eV, against a bar of 0.50 and 1.60 for predicting no change"}}, "known_limit": "Against 12 measured cases on GaN and SiC, ten of this method's conduction edges were within about 0.8 eV, as often high as low. MgO's was about 3 eV too low, and that of an oxide of Al and Ti 1.5 eV too high. So a change in the barrier for electrons between insulators was no better than predicting none.", "caveats": ["By our own rule, a cell is partly crystallised if its cations' strongest Bragg peak is over half a perfect crystal's. Glassy ones have 0.15 to 0.4 of it, and some lie between.", "The hybrid's gaps of these glasses can miss those of real films by about 2 eV either way. Silica's is 9.9 eV against a measured 8.9 (Afanas'ev and Stesmans, 2000), and MgO's barriers on GaN are 2.3 eV for holes and 0.1 for electrons, against a measured 1.2 and 2.8 (Supardan and colleagues, 2019)."], "quench_ps": 13.8, "partly_crystallised": false, "density_g_cm3": 2.616, "optical_permittivity_zz": 2.406, "gap_ev": {"r2scan": 4.163, "hse06": 5.236, "dielectric_dependent_pbe0": 7.59, "dielectric_dependent_pbe0_with_vibrations": 7.354}, "cations": {"Mg": {"anions_around": 4.697, "median_bond_angstrom": 2.031}, "P": {"anions_around": 4.0, "median_bond_angstrom": 1.538}}, "largest_force_left_ev_angstrom": 0.01, "structure_from_learned_potential": {"lattice_angstrom": [[11.571, 0.0, 0.0], [0.0, 11.571, 0.0], [0.0, 0.0, 11.571]], "sites_fractional": [["O", 0.3905, 0.3508, 0.5629], ["O", 0.9086, 0.1302, 0.1854], ["O", 0.8209, 0.7676, 0.7416], ["O", 0.7496, 0.9325, 0.5933], ["Mg", 0.808, 0.759, 0.5679], ["Mg", 0.3274, 0.3257, 0.4085], ["Mg", 0.5105, 0.8024, 0.4415], ["Mg", 0.2686, 0.3694, 0.1404], ["O", 0.1997, 0.8956, 0.5515], ["P", 0.9075, 0.7406, 0.8406], ["O", 0.7066, 0.1613, 0.3825], ["Mg", 0.5383, 0.8128, 0.9239], ["P", 0.4051, 0.037, 0.3742], ["O", 0.0881, 0.3537, 0.165], ["Mg", 0.5, 0.2257, 0.1905], ["P", 0.5, 0.658, 0.6767], ["Mg", 0.1382, 0.5896, 0.8001], ["O", 0.1114, 0.4821, 0.6509], ["O", 0.1503, 0.6744, 0.9513], ["Mg", 0.2747, 0.7304, 0.5643], ["O", 0.8352, 0.3337, 0.3269], ["Mg", 0.8433, 0.4493, 0.4641], ["O", 0.1726, 0.5323, 0.1169], ["Mg", 0.1897, 0.3417, 0.8758], ["O", 0.6859, 0.3719, 0.465], ["O", 0.2036, 0.7444, 0.1534], ["Mg", 0.3946, 0.1889, 0.6119], ["P", 0.2186, 0.657, 0.0586], ["O", 0.8499, 0.7454, 0.9568], ["O", 0.2799, 0.5063, 0.4125], ["O", 0.8992, 0.9783, 0.0252], ["O", 0.253, 0.1979, 0.7036], ["O", 0.4769, 0.6957, 0.803], ["Mg", 0.5187, 0.9987, 0.1205], ["O", 0.7451, 0.7242, 0.4129], ["O", 0.2995, 0.3087, 0.9945], ["O", 0.2726, 0.4787, 0.8134], ["O", 0.5749, 0.6627, 0.0116], ["O", 0.4024, 0.5904, 0.2455], ["Mg", 0.6895, 0.4571, 0.7858], ["Mg", 0.1155, 0.8637, 0.707], ["Mg", 0.4459, 0.2679, 0.9372], ["O", 0.6844, 0.1668, 0.8052], ["P", 0.9961, 0.2169, 0.5012], ["O", 0.6235, 0.3372, 0.6881], ["O", 0.3183, 0.9505, 0.3294], ["O", 0.5248, 0.162, 0.0384], ["O", 0.5922, 0.5604, 0.6733], ["Mg", 0.9993, 0.9977, 0.8811], ["O", 0.5762, 0.773, 0.2878], ["Mg", 0.7523, 0.937, 0.7626], ["Mg", 0.8621, 0.2176, 0.8199], ["P", 0.3815, 0.5824, 0.3768], ["O", 0.3852, 0.606, 0.6305], ["O", 0.9592, 0.617, 0.8198], ["O", 0.037, 0.1321, 0.0014], ["O", 0.9887, 0.8645, 0.5618], ["O", 0.9338, 0.3196, 0.5576], ["Mg", 0.3938, 0.5612, 0.8873], ["Mg", 0.2028, 0.8487, 0.2763], ["O", 0.5742, 0.1408, 0.611], ["P", 0.0573, 0.4575, 0.0867], ["O", 0.4974, 0.5261, 0.4183], ["Mg", 0.8923, 0.5003, 0.9332], ["O", 0.6632, 0.924, 0.9025], ["O", 0.9132, 0.1217, 0.4671], ["O", 0.0628, 0.4287, 0.957], ["O", 0.7129, 0.9277, 0.3568], ["P", 0.5931, 0.2124, 0.722], ["O", 0.6857, 0.0094, 0.1223], ["O", 0.1292, 0.0292, 0.765], ["O", 0.4738, 0.0809, 0.2685], ["Mg", 0.5443, 0.4286, 0.5579], ["Mg", 0.7669, 0.8703, 0.0478], ["O", 0.3567, 0.1426, 0.4416], ["O", 0.8492, 0.3903, 0.7996], ["Mg", 0.7686, 0.0502, 0.2571], ["O", 0.0637, 0.2406, 0.791], ["O", 0.8947, 0.5718, 0.5624], ["O", 0.7274, 0.5277, 0.9383], ["O", 0.5339, 0.761, 0.6028], ["Mg", 0.5216, 0.4573, 0.2558], ["Mg", 0.898, 0.0111, 0.5966], ["P", 0.9192, 0.1076, 0.0526], ["Mg", 0.9789, 0.2632, 0.2608], ["Mg", 0.0576, 0.6197, 0.5693], ["Mg", 0.2808, 0.4584, 0.6442], ["O", 0.5295, 0.4624, 0.9238], ["O", 0.0047, 0.834, 0.8313], ["O", 0.0724, 0.146, 0.5946], ["P", 0.7085, 0.8005, 0.3103], ["Mg", 0.6525, 0.0276, 0.4952], ["O", 0.3452, 0.6312, 0.0337], ["O", 0.6148, 0.4867, 0.1241], ["Mg", 0.6706, 0.0914, 0.9717], ["O", 0.9432, 0.5132, 0.1079], ["O", 0.1202, 0.7281, 0.4471], ["O", 0.8256, 0.1806, 0.9893], ["O", 0.8877, 0.053, 0.7621], ["O", 0.1606, 0.7073, 0.6819], ["Mg", 0.9523, 0.4445, 0.6794], ["P", 0.0942, 0.8574, 0.477], ["O", 0.3667, 0.7089, 0.4208], ["O", 0.0742, 0.2563, 0.4031], ["O", 0.4724, 0.2136, 0.7786], ["P", 0.6133, 0.5358, 0.0043], ["O", 0.4897, 0.972, 0.4562], ["O", 0.0781, 0.9214, 0.3649], ["Mg", 0.4725, 0.7198, 0.1446], ["P", 0.7112, 0.2916, 0.3608], ["P", 0.132, 0.1538, 0.7196], ["O", 0.7765, 0.788, 0.2005], ["O", 0.3884, 0.3391, 0.2507], ["O", 0.4561, 0.8616, 0.0606], ["O", 0.6216, 0.3163, 0.2677]]}, "structure_after_r2scan": {"lattice_angstrom": [[11.564, -0.053, 0.183], [-0.053, 10.842, -0.029], [0.183, -0.029, 11.765]], "sites_fractional": [["O", 0.3847, 0.3343, 0.5479], ["O", 0.8973, 0.1356, 0.1802], ["O", 0.8343, 0.7692, 0.7327], ["O", 0.7619, 0.9359, 0.5836], ["Mg", 0.8463, 0.7639, 0.5589], ["Mg", 0.2952, 0.3091, 0.4118], ["Mg", 0.5253, 0.7746, 0.4425], ["Mg", 0.2599, 0.3786, 0.1541], ["O", 0.2111, 0.9186, 0.5499], ["P", 0.915, 0.7321, 0.8275], ["O", 0.7151, 0.1701, 0.3925], ["Mg", 0.5445, 0.8045, 0.9302], ["P", 0.4162, 0.0252, 0.3623], ["O", 0.0722, 0.355, 0.1861], ["Mg", 0.5028, 0.2478, 0.1827], ["P", 0.5102, 0.6524, 0.6968], ["Mg", 0.1462, 0.5854, 0.7815], ["O", 0.1204, 0.4741, 0.6433], ["O", 0.1575, 0.6693, 0.9376], ["Mg", 0.3199, 0.7824, 0.5894], ["O", 0.8358, 0.3591, 0.334], ["Mg", 0.8254, 0.5234, 0.4328], ["O", 0.1562, 0.5388, 0.1192], ["Mg", 0.1658, 0.3282, 0.9116], ["O", 0.6837, 0.3983, 0.4736], ["O", 0.1925, 0.7657, 0.1319], ["Mg", 0.3924, 0.166, 0.5961], ["P", 0.211, 0.6604, 0.0506], ["O", 0.8511, 0.713, 0.9416], ["O", 0.2555, 0.5202, 0.4295], ["O", 0.9054, 0.9737, 0.0213], ["O", 0.2508, 0.2105, 0.6877], ["O", 0.4675, 0.6995, 0.8151], ["Mg", 0.5155, 0.0015, 0.1218], ["O", 0.7584, 0.6955, 0.4022], ["O", 0.2893, 0.3017, 0.0133], ["O", 0.256, 0.4552, 0.8242], ["O", 0.5743, 0.643, 0.024], ["O", 0.3776, 0.6015, 0.2599], ["Mg", 0.684, 0.4558, 0.7906], ["Mg", 0.1125, 0.8635, 0.6963], ["Mg", 0.4317, 0.2614, 0.9391], ["O", 0.6789, 0.1597, 0.7975], ["P", 0.0164, 0.2369, 0.5058], ["O", 0.6052, 0.3394, 0.6899], ["O", 0.3431, 0.9332, 0.2983], ["O", 0.5252, 0.1636, 0.0372], ["O", 0.6327, 0.6014, 0.6951], ["Mg", 0.003, 0.0051, 0.8771], ["O", 0.5872, 0.7423, 0.2861], ["Mg", 0.7562, 0.9411, 0.7543], ["Mg", 0.8604, 0.227, 0.8126], ["P", 0.3606, 0.5948, 0.3905], ["O", 0.4269, 0.548, 0.6637], ["O", 0.9723, 0.6069, 0.7993], ["O", 0.0375, 0.1451, 0.0025], ["O", 0.0022, 0.8812, 0.5541], ["O", 0.9381, 0.3226, 0.5707], ["Mg", 0.3769, 0.551, 0.8848], ["Mg", 0.1984, 0.8512, 0.2711], ["O", 0.5666, 0.1272, 0.6126], ["P", 0.0357, 0.46, 0.1069], ["O", 0.4796, 0.5401, 0.4266], ["Mg", 0.881, 0.5092, 0.9398], ["O", 0.6757, 0.9125, 0.899], ["O", 0.9438, 0.144, 0.4397], ["O", 0.0335, 0.4206, 0.9812], ["O", 0.7201, 0.9123, 0.3513], ["P", 0.5811, 0.2044, 0.7232], ["O", 0.6844, 0.9986, 0.1167], ["O", 0.1387, 0.0292, 0.7656], ["O", 0.4957, 0.09, 0.2722], ["Mg", 0.526, 0.4287, 0.5599], ["Mg", 0.7729, 0.856, 0.0416], ["O", 0.3494, 0.1209, 0.4345], ["O", 0.8438, 0.4044, 0.7924], ["Mg", 0.7527, 0.0539, 0.2509], ["O", 0.0629, 0.245, 0.7926], ["O", 0.9271, 0.5973, 0.5413], ["O", 0.7134, 0.4759, 0.9679], ["O", 0.4975, 0.7617, 0.6127], ["Mg", 0.5036, 0.4641, 0.2729], ["Mg", 0.9055, 0.0321, 0.5871], ["P", 0.9174, 0.113, 0.05], ["Mg", 0.9718, 0.2501, 0.2866], ["Mg", 0.1111, 0.6036, 0.531], ["Mg", 0.2768, 0.411, 0.6628], ["O", 0.5174, 0.4504, 0.907], ["O", 0.0109, 0.8318, 0.8306], ["O", 0.0697, 0.1413, 0.5972], ["P", 0.7178, 0.7788, 0.301], ["Mg", 0.6543, 0.0248, 0.492], ["O", 0.3379, 0.6207, 0.0381], ["O", 0.5444, 0.4379, 0.1138], ["Mg", 0.6703, 0.0885, 0.9685], ["O", 0.928, 0.5288, 0.1331], ["O", 0.1282, 0.7518, 0.4208], ["O", 0.8254, 0.1836, 0.9823], ["O", 0.8939, 0.0568, 0.7556], ["O", 0.1917, 0.7117, 0.6693], ["Mg", 0.9512, 0.4708, 0.6697], ["P", 0.1114, 0.8833, 0.4696], ["O", 0.3597, 0.7266, 0.4373], ["O", 0.1108, 0.2879, 0.4255], ["O", 0.462, 0.1946, 0.7835], ["P", 0.5902, 0.5036, 0.0078], ["O", 0.4957, 0.9558, 0.4463], ["O", 0.1025, 0.9657, 0.3676], ["Mg", 0.4571, 0.7134, 0.1438], ["P", 0.7134, 0.3109, 0.3726], ["P", 0.1325, 0.159, 0.7165], ["O", 0.7873, 0.767, 0.1923], ["O", 0.3735, 0.3388, 0.2639], ["O", 0.456, 0.859, 0.0582], ["O", 0.6225, 0.3317, 0.2831]]}, "run_times": ["r²SCAN and HSE06 on the channel's crystal in our DFT code (4 atoms): 11 s on 16 vCPUs (Intel Xeon).", "melt, quench and vibrations of the glass with PET-MAD, 6 runs (115 atoms): 2,301 to 2,423 s each on 4 vCPUs (AMD EPYC).", "r²SCAN relaxation of the glass in our DFT code, 6 runs (115 atoms): 158 to 1,501 s each on 16 vCPUs (Intel Xeon).", "levels of the glass in our DFT code, once with HSE06 and twice with dielectric-dependent PBE0, 6 runs (115 atoms): 297 to 558 s each on 16 vCPUs (Intel Xeon).", "melt and quench of the insulator on the channel with PET-MAD, 10 runs (307 atoms): 1,488 to 4,299 s each on 16 vCPUs (AMD EPYC).", "r²SCAN relaxation of the stack in our DFT code, 10 runs (397 atoms): 454 to 1,631 s each on 16 vCPUs (Intel Xeon)."]}